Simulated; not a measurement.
{"formula": "BaNiScSe3", "space_group": "P-1", "property": "orbital make-up of the electronic states", "method": {"name": "r²SCAN+rVV10, with Löwdin's projections of the states", "program": "our DFT code", "known_error": "In our tests on 61 crystals, our DFT code and VASP agreed within 0.05 eV on a centre and 1 point on a share nine times in ten, but another choice of orbitals often changes a share by 10 to 60% of itself, and typically moves a centre by 0.1 eV, or by 0.3 for an early metal's d and 0.7 for a metal's p."}, "notes": ["Our DFT code projects the states on free atoms' orbitals, made orthogonal by Löwdin's method, and our own script averages over energy, so counts and shares are approximate.", "A shell's centre is the mean energy of the middle 80% of its filled states, over all its element's atoms, and its marks are the means around their 10% and 90% points. Its count includes its share of the bonds, so a formally empty shell has one too.", "Energies are from the valence-band top, and states are counted down to −12 eV, or −17 for Ba 5p, Sc 3d and Se 4p. A shell may have gaps between its marks, so its centre is a mean and needn't be a level. Weight in a distant band can pull a mark far out, and the centre too.", "The shares of the highest filled and the lowest empty state are means over any states that are degenerate with them. Those within 0.3 eV can differ, since a flatter band nearby can outweigh that state.", "The rest of the states lies in shells that aren't named, such as most elements' outer s, or in no orbital, as between the atoms. Most metals' empty p shells aren't projected on, so their neighbours' counts and shares take in part of that weight.", "The empty d shell of Ba is projected on for the shares, and not for the counts.", "The d shells of Ba and Sc are wide enough to take in part of the neighbours' states, so their weight in the filled states can be too high.", "These states are calculated without spin–orbit coupling, which would split Ba 5p and Se 4p.", "The remaining notes are on the crystal's structure and ground state.", "r²SCAN's large moments can open a gap in a chalcogenide or pnictide of Fe, Co or Ni that is really a metal, as FeSe is, though a real gap may also be over twice as wide.", "r²SCAN+rVV10 can choose the wrong magnetic order, or give one to a crystal that really has none."], "values": {"filled_shells": {"Ba 5p": {"electrons_per_atom": 6.0, "centre_eV": -13.45, "lower_mark_eV": -14.4, "upper_mark_eV": -12.5}, "Ni 3d": {"electrons_per_atom": 8.8, "centre_eV": -1.84, "lower_mark_eV": -3.9, "upper_mark_eV": -0.6}, "Sc 3d": {"electrons_per_atom": 1.7, "centre_eV": null, "lower_mark_eV": null, "upper_mark_eV": -1.2}, "Se 4p": {"electrons_per_atom": 5.0, "centre_eV": -3.27, "lower_mark_eV": -4.9, "upper_mark_eV": -1.4}}, "shares_within_0.3_eV_of_the_valence_band_top_percent": {"Ni 3d": 52, "Se 4p": 34, "Sc 3d": 7, "Ba 5d": 3, "the rest": 4}, "shares_within_0.3_eV_of_the_conduction_band_bottom_percent": {"Ni 3d": 69, "Se 4p": 13, "Sc 3d": 9, "Ba 5d": 6, "the rest": 4}, "shares_of_the_highest_filled_state_percent": {"Se 4p": 45, "Ni 3d": 44, "Sc 3d": 5, "Ba 5d": 3, "the rest": 3}, "shares_of_the_lowest_empty_state_percent": {"Ni 3d": 72, "Se 4p": 11, "Sc 3d": 9, "Ba 5d": 4, "the rest": 4}}, "structure": {"cell": {"a": 3.994, "b": 8.522, "c": 9.06, "alpha": 72.55, "beta": 89.6, "gamma": 89.71}, "sites": [["Ba", "2i", 0.2423, 0.2956, 0.2477], ["Ni", "2i", 0.2128, 0.4258, 0.5802], ["Sc", "2i", 0.2446, 0.8224, 0.1549], ["Se", "2i", 0.2533, 0.9594, 0.8413], ["Se", "2i", 0.2548, 0.3873, 0.8617], ["Se", "2i", 0.2689, 0.7233, 0.4626]], "relaxed_in": "r²SCAN+rVV10", "starting_structure": "a calculated one from the Alexandria database"}, "ground_state": {"method": "r²SCAN+rVV10", "program": "our DFT code", "energy_above_hull_meV_per_atom": 37, "magnetic_order": "antiferromagnetic"}, "notes_on_the_results": {"notes": ["Part of Sc 3d lies far down, among the s bands, which pull its lower mark down to −9.0 eV, and can pull its centre too, which comes out at −3.15 eV, so neither is given as a value.", "The highest energy at which Ba 5p holds most of the states is −13.06 eV, with no empty range between that and the next filled states.", "The remaining notes are on the crystal's structure and ground state.", "The crystal's relaxation began in space group P2_1/m with 12 atoms in the primitive cell, and didn't keep that symmetry."]}, "run_times": {"this_property": ["Our DFT code, r²SCAN+rVV10 single point with density of states, 2 runs (24 atoms, 4×4×4 k-mesh, 7×7×7 k-mesh for the density of states, spin-polarised): 3.6 to 3.9 min each on 16 vCPUs (AMD EPYC).", "Of these, the runs added for the analysis of the shells (methods run: r²SCAN+rVV10) used 62 vCPU-minutes.", "Of these, the runs added for the analysis of the band edges (methods run: r²SCAN+rVV10) used 58 vCPU-minutes.", "A calculation may also rest on runs that weren't added for it."]}}